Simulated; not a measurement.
{"formula": "K2NaInF6", "space_group": "Fm-3m", "property": "point defect", "of": {"defect": "In vacancy"}, "method": {"name": "r²SCAN supercell at one k-point, searched from several starting structures in PBEsol, corrected for its size, and set against HSE06's band edges", "program": "VASP 6.6.1, with our DFT code for the band edges and the permittivity, and pydefect 0.10.1 for the correction"}, "notes": ["Each charge's spin was chosen at a k-point that splits degenerate levels, and in PBEsol unless another came close there, so a higher one may be the true one.", "The remaining notes are on the crystal's structure and ground state.", "A real form can lie above another if it is made at high pressure or temperature. DFT can also misrank two forms, as r²SCAN puts rutile above anatase, and hcp Co above bcc.", "The gap of a halide in r²SCAN is typically 25 to 35% too narrow, by our tests."], "values": {"stable_charges": null, "transition_levels": null, "formation_energy_with_fermi_level_at_valence_band_top_eV": null, "formation_energy_with_fermi_level_in_mid_gap_eV": null}, "structure": {"cell": {"a": 8.539}, "sites": [["K", "8c", 0.25, 0.25, 0.25], ["Na", "4a", 0, 0, 0], ["In", "4b", 0.5, 0.5, 0.5], ["F", "24e", 0.258, 0, 0]], "relaxed_in": "r²SCAN", "starting_structure": "a calculated one from the Materials Project"}, "ground_state": {"method": "r²SCAN", "program": "our DFT code", "energy_above_hull_meV_per_atom": 10, "magnetic_order": "none"}, "notes_on_the_results": {"notes": ["Charges from +1 to −3 were calculated, in a supercell of 60 atoms whose images lie 10.5 Å apart. There, at one mean-value k-point, away from Γ, VASP relaxed 22 defect structures with PBEsol, and then, with r²SCAN, the best at each charge that the defect held. A relaxation stops, often at its first step in the second functional, once it is predicted to gain under 4 meV more in the first or 8 meV in the second, and that gain is counted. One that runs out of steps may have up to 50 meV left. The size correction (after Kumagai and Oba) uses a static permittivity of 14.1.", "The band edges are HSE06's, by our DFT code, 7.7 eV apart. Aligned by the mean electrostatic potential, HSE06's valence-band top lies 1.01 eV below r²SCAN's, and its conduction-band bottom 0.28 eV above r²SCAN's, whose gap is 6.44 eV with the supercell's settings. Unless it is said below, a deep level stays put while those edges move, so its depth changes by that edge's shift.", "The defect's levels aren't settled, since at a charge of 0 a run didn't finish or didn't settle, and at a charge of +1, −1 and −2 the whole cell rearranged. Started from the same rearrangement, the perfect supercell falls by 0.44 eV in PBEsol, so at the search's rough settings the crystal itself isn't stable.", "The study goes on without counting those runs of the defect, so none of the numbers below is settled. That leaves no calculated state at a charge of 0 and −2, though one there may be stable. It may lie far lower, so any formation energy below may be far too high, and any charge beyond those that were calculated is a guess. Started from the distortion around one of the defect's states, the perfect supercell falls by 0.43 eV in PBEsol, and each state's energy may hold a gain of that kind. As the Fermi level rises through the gap, the defect's charge goes from 0 to −1, then −3. (0/−1) isn't settled: at a charge of 0, a state that holds its hole may be missing. (−1/−3) isn't settled: at a charge of −2, a state that holds its hole may be missing. Whatever that state's energy, the charges −1 and −3 cross 2.97 eV above the valence-band top and 4.75 eV below the conduction-band bottom. The charge of −1 may not be stable at all, since the state at a charge of −2 may lie lower. It isn't known whether the defect can turn positive.", "At a charge of −3, its 6 nearest F (at first 2.07 Å away) move about 0.15 Å outwards. At a charge of −1, with two unpaired electrons and 93% of the atoms' spin on six F, its 6 nearest F (at first 2.07 Å away) move about 0.05 Å outwards.", "Formation energy, not settled: 1.37 eV with the Fermi level in mid-gap (6.85 eV or less at the valence-band top and −10.22 eV at the conduction-band bottom), under the conditions of growth that favour the defect most, with a chemical potential, counted from the element at 0 K, of −8.99 eV for In, in equilibrium with F₂ gas at 1000 K and 1 bar, solid K₃InF₆ from OQMD and solid NaF from the Materials Project. Under the conditions that favour it least, it costs 8.99 eV more. Where the energy is below zero, the defect would form until it had moved the Fermi level.", "At a charge of +1, 0, −1 and −2 at least one starting structure didn't settle, or rearranged the whole cell, and is left out. At a charge of −1 or above, the vacancy's holes can bond the anions around it in many ways. So further starting structures brought those anions together, or moved one towards the empty site. The most promising new structures, if any, were also relaxed in r²SCAN, and count where it finds them clearly lower. A still lower one isn't ruled out. Not every starting structure settled in the search for a distortion that traps a hole at a charge of −3, so a lower state at a charge of −2 may have been missed.", "These further numbers aren't settled. States at a charge of +1, −1 and −2 aren't counted, since the whole cell rearranged. If they are counted, then by r²SCAN's own states, at +1, −1, −2 and −3, (+1/−2) lies 2.38 eV above the valence-band top, (−2/−3) lies 3.81 eV above the valence-band top and the uncounted state at a charge of −1 misses being stable by 0.54 eV. A rearranged cell's energy may include the 0.44 eV that the perfect supercell gains too.", "The remaining notes are on the crystal's structure and ground state.", "The crystal lies 10 meV per atom above another structure of this formula, one from OQMD in space group P2_1/c."], "on_the_method": {"known_error": "This sort of defect wasn't checked systematically, but donors' levels deeper than 0.1 eV were 0.4 eV from measured ones on average, and anion vacancies' 0.6 eV; formation energies were 0.5 eV off for Schottky and Frenkel pairs, nearly all in halides, and a like calculation of neutral oxygen vacancies was 0.8 eV off."}}, "run_times": {"this_property": ["Our DFT code, r²SCAN single point (10 atoms, 4×4×4 k-mesh): 6 s on 4 vCPUs (AMD EPYC).", "Our DFT code, HSE06 single point with band energies (10 atoms, 3×3×3 k-mesh, bands at 1 k-point): 11 s on 16 vCPUs (AMD EPYC).", "Our DFT code, r²SCAN single point with band energies (10 atoms, 5×5×5 k-mesh, bands at 4 k-points): 5 s on 4 vCPUs (AMD EPYC).", "Our DFT code, r²SCAN DFPT Γ-point phonons, permittivity and Born charges with their ground state (10 atoms, 4×4×4 k-mesh, further k-points of its own for the field's response): 36 s on 4 vCPUs (Intel Xeon 6975P-C).", "pydefect, finite-size charge corrections, 23 runs: 2 to 4 s each on 4 vCPUs, summing to 57 s.", "Its runs, timed or not, include those on the perfect crystal, and any on an element, but not those behind its hull of competing phases."]}}